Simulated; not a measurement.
{"formula": "AgMnScBr6", "space_group": "P-31c", "property": "orbital make-up of the electronic states", "method": {"name": "r²SCAN+U+rVV10 (U = 1.7 eV on Mn), with Löwdin's projections of the states", "program": "our DFT code", "known_error": "In our tests on eleven compounds of Cr to Ni, VASP's U, which acts on other orbitals than our DFT code's, gave the d states 1 to 9 points more of the valence edge, in one made the lowest empty state another band's, and moved the d states' centre up by up to 0.4 eV and the anion's p down by up to 0.6 in the five where those were compared, while another choice of orbitals often changes a share by 10 to 60% of itself."}, "notes": ["Our DFT code projects the states on free atoms' orbitals, made orthogonal by Löwdin's method, and our own script averages over energy, so counts and shares are approximate.", "A shell's centre is the mean energy of the middle 80% of its filled states, over all its element's atoms, and its marks are the means around their 10% and 90% points. Its count includes its share of the bonds, so a formally empty shell has one too.", "Energies are from the valence-band top, and states are counted down to −12 eV, or −17 for Sc 3d and Br 4p. A shell may have gaps between its marks, so its centre is a mean and needn't be a level. Weight in a distant band can pull a mark far out, and the centre too.", "The U lowers the filled states of the shell that it acts on and raises the empty ones, so these figures depend on its size.", "The shares of the highest filled and the lowest empty state are means over any states that are degenerate with them. Those within 0.3 eV can differ, since a flatter band nearby can outweigh that state.", "The rest of the states lies in shells that aren't named, such as most elements' outer s, or in no orbital, as between the atoms. Most metals' empty p shells aren't projected on, so their neighbours' counts and shares take in part of that weight.", "The d shell of Sc is wide enough to take in part of the neighbours' states, so its weight in the filled states can be too high.", "These states are calculated without spin–orbit coupling, which would split Br 4p.", "The remaining notes are on the crystal's structure and ground state.", "In our tests on five chlorides and bromides, the gap in r²SCAN with a U was up to 1.5 eV too narrow.", "r²SCAN+U+rVV10 can choose the wrong magnetic order, or give one to a crystal that really has none."], "values": {"filled_shells": {"Ag 4d": {"electrons_per_atom": 9.9, "centre_eV": -2.12, "lower_mark_eV": -3.4, "upper_mark_eV": -0.7}, "Mn 3d": {"electrons_per_atom": 5.2, "centre_eV": -3.42, "lower_mark_eV": -4.3, "upper_mark_eV": -1.3}, "Sc 3d": {"electrons_per_atom": 1.5, "centre_eV": null, "lower_mark_eV": null, "upper_mark_eV": -1.1}, "Br 4p": {"electrons_per_atom": 5.5, "centre_eV": -2.35, "lower_mark_eV": -4.1, "upper_mark_eV": -0.8}}, "shares_within_0.3_eV_of_the_valence_band_top_percent": {"Br 4p": 63, "Ag 4d": 23, "Mn 3d": 11, "Sc 3d": 1, "the rest": 2}, "shares_within_0.3_eV_of_the_conduction_band_bottom_percent": {"Sc 3d": 81, "Br 4p": 7, "Mn 3d": 2, "the rest": 10}, "shares_of_the_highest_filled_state_percent": {"Br 4p": 63, "Ag 4d": 24, "Mn 3d": 10, "Sc 3d": 1, "the rest": 2}, "shares_of_the_lowest_empty_state_percent": {"Sc 3d": 72, "Br 4p": 4, "Mn 3d": 3, "the rest": 21}}, "structure": {"cell": {"a": 6.733, "c": 12.505}, "sites": [["Ag", "2b", 0, 0, 0], ["Mn", "2c", "1/3", "2/3", 0.25], ["Sc", "2d", "2/3", "1/3", 0.25], ["Br", "12i", 0.0038, 0.3527, 0.6283]], "relaxed_in": "r²SCAN+U+rVV10 (U = 1.7 eV on Mn)", "starting_structure": "a calculated one from the Alexandria database"}, "ground_state": {"method": "r²SCAN+U+rVV10", "program": "our DFT code", "energy_above_hull_meV_per_atom": 21, "magnetic_order": "antiferromagnetic"}, "notes_on_the_results": {"notes": ["Part of Sc 3d lies far down, among the s bands, which pull its lower mark down to −9.8 eV, and can pull its centre too, which comes out at −2.84 eV, so neither is given as a value."]}, "run_times": {"this_property": ["Our DFT code, r²SCAN+U+rVV10 single point with density of states (36 atoms, 36 k-points, 225-point k-mesh for the density of states, spin-polarised): 4.5 min on 16 vCPUs (Intel Xeon)."]}}